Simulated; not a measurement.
{"formula": "Mg2PdPt", "space_group": "Fm-3m", "property": "plasma frequency and Fermi velocity", "method": {"name": "r²SCAN", "program": "The DFT code and BoltzTraP2 26.3.1", "known_error": "In our tests on 28 metals, its plasma frequencies missed the measured ones by 13% in the median and were mostly too high, most of all in the magnets Fe and FeSn, at 1.7 and 2.6 times the measured."}, "notes": ["BoltzTraP2 interpolated the bands from 120 irreducible k-points. The sums over the Fermi surface are at 300 K, without spin–orbit coupling. The plasma frequency is Drude's, unscreened. All electrons are taken to have one mean free path λ, which isn't calculated. Correlations that make electrons heavier are left out."], "caution": "The crystal's structure or ground state is in some doubt; see the notes after the results.", "structure": {"cell": {"a": 6.289}, "sites": [["Mg", "8c", 0.25, 0.25, 0.25], ["Pd", "4a", 0, 0, 0], ["Pt", "4b", 0.5, 0.5, 0.5]], "relaxed_in": "r²SCAN", "starting_structure": "a calculated one from the Alexandria database"}, "values": {"plasma_frequency_eV": 7.05, "rms_fermi_velocity_1e5_m_per_s": 9.48, "resistivity_times_mean_free_path_1e-16_ohm_m2": 9.81}, "ground_state": {"method": "r²SCAN", "program": "dft", "energy_above_hull_meV_per_atom": 6, "magnetic_order": "none"}, "notes_on_the_results": {"notes": ["On their own k-mesh, these sums have 0.33 states per eV and atom at the Fermi level.", "The remaining notes are on the crystal's structure and ground state.", "The crystal lies 6 meV per atom above another structure of this formula, one from OQMD in space group I4/mmm."]}, "run_times": {"this_property": ["r²SCAN single point with band energies, 3 runs (4 atoms, 9×9×9 k-mesh): from 7 s (bands at 56 k-points) to 11 s (bands at 320 k-points) on 4 vCPUs (Intel Xeon), summing to 26 s.", "BoltzTraP2, band interpolation and Boltzmann transport, 2 runs (4 atoms, 3 bands): 7 s (56 irreducible k-points) and 8 s (120 irreducible k-points) on 4 vCPUs (AMD EPYC).", "Together these used 2.7 vCPU-minutes."]}}